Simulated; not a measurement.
{"formula": "NdGaO3", "space_group": "Pnma", "property": "the optical frequencies, with the atoms that move in each", "method": {"name": "lattice dynamics at Γ, starting from the crystal as relaxed in BEEF-vdW", "program": "VASP 6.6.1", "run_in": "BEEF-vdW", "as_run": ["VASP calculated the vibrations at Γ from displacements in BEEF-vdW, for the relaxed crystal."], "in_general": "The harmonic frequencies at the zone centre of the primitive cell are calculated in the ground state's own method and magnetic order, for a metal or an insulator. They leave out the longitudinal shift, anharmonicity and the rest of the zone, so they can't show that a crystal is stable. Against 15 or more crystals' measurements, r²SCAN's and HSE06's highest frequency was typically 2 or 3% off, more if soft. Our DFT code gives the force constants, or VASP the forces on displaced atoms, from which our own scripts take them. The scripts impose the crystal's symmetry and the acoustic sum rule, and find the modes.", "caveats": ["Our PAW files hold the 4f electrons of Nd in the core, as those of a trivalent ion, so its 4f moments and levels are left out unless a method treats that shell by name."]}, "notes": ["VASP calculated the vibrations at Γ from displacements in BEEF-vdW, for the relaxed crystal."], "structure": {"cell": {"a": 5.637, "b": 7.831, "c": 5.49}, "sites": [["Nd", "4c", 0.0516, 0.25, 0.4874], ["Ga", "4a", 0, 0, 0], ["O", "4c", 0.4769, 0.25, 0.5877], ["O", "8d", 0.2058, 0.5466, 0.7072]], "relaxed_in": "BEEF-vdW", "starting_structure": "a measured one from the Crystallography Open Database"}, "values": {"lowest_optical_vibration_at_Γ_in_cm⁻¹": 90, "highest_vibration_at_Γ_without_the_longitudinal_shift_in_cm⁻¹": 623}, "notes_on_the_results": {"notes": ["Optical vibrations at Γ in cm⁻¹, each with the element that has the largest share of its kinetic energy: 90 (87% Nd), 100 (94% Nd), 107 (74% Nd), 107 (98% Nd), 109 (73% Nd), 138 (98% Nd), 142 (90% Nd), 151 (84% Ga), 152 (99% Nd), 155 (76% Ga), 160 (91% Nd), 166 (41% Nd), 168 (36% Ga), 171 (52% Ga), 175 (96% Ga), 209 (98% O), 218 (64% Ga), 225 (66% Ga), 228 (87% O), 235 (59% O), 239 (58% Ga), 246 (99% O), 257 (51% O), 261 (59% O), 268 (50% Ga), 269 (81% Ga), 275 (69% Ga), 279 (99% O), 289 (75% Ga), 306 (71% O), 308 (98% O), 310 (98% O), 315 (87% O), 328 (89% O), 332 (98% O), 336 (100% O), 339 (93% O), 343 (98% O), 345 (98% O), 353 (99% O), 361 (87% O), 408 (89% O), 437 (99% O), 441 (100% O), 450 (100% O), 451 (97% O), 481 (97% O), 488 (98% O), 497 (95% O), 498 (100% O), 514 (98% O), 518 (92% O), 523 (99% O), 541 (99% O), 569 (97% O), 601 (100% O), 623 (100% O). In a polar crystal these are the transverse frequencies.", "Each element's frequency in cm⁻¹, if one of its atoms moved in every primitive cell, all in step, with the other atoms held, as a root mean square over sites and directions: Nd 146, Ga 229 and O 398. The root mean square of all the frequencies at Γ, with the three acoustic ones as zero, is 332 cm⁻¹."]}, "run_times": {"this_calculation": ["VASP, BEEF-vdW forces in one displaced cell for Γ phonons, 20 runs (20 atoms, 36 k-points): 1.8 to 6.0 min each on 16 vCPUs, summing to 70 min."]}}